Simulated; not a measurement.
{"formula": "(NF4)(BF4)", "space_group": "Pbcm", "property": "Bader charges", "method": {"name": "r²SCAN+rVV10, with Bader's analysis of the density", "program": "our DFT code", "known_error": "In our tests on over 100 crystals, our DFT code's and VASP's mean charges of an element differed by 0.01 e in the median, and by about 0.3 e at most, in perchlorates, where our DFT code's match a calculation with all the electrons."}, "notes": ["Sites are numbered by element in the order of the structure's list, and are given only where an element's atoms differ by 0.05 e or more.", "A Bader charge is not an oxidation state: in a salt it's usually smaller, and in an alloy it also counts how the atoms share the space.", "Our own script averages the atoms' charges, and gives any maximum of the density on a bond between two like atoms of a non-metal or metalloid to those atoms.", "The remaining notes are on the crystal's structure and ground state.", "In a crystal of molecules, the gap in r²SCAN+rVV10 was typically 35 to 45% narrower than by G₀W₀ in our tests."], "structure": {"cell": {"a": 4.956, "b": 9.836, "c": 9.531}, "sites": [["B", "4d", 0.0982, 0.0126, 0.25], ["N", "4c", 0.4727, 0.25, 0], ["F", "4d", 0.1841, 0.5052, 0.25], ["F", "4d", 0.1738, 0.1507, 0.25], ["F", "8e", 0.1997, 0.5507, 0.6296], ["F", "8e", 0.3193, 0.1588, 0.5612], ["F", "8e", 0.3738, 0.6896, 0.0939]], "relaxed_in": "r²SCAN+rVV10", "starting_structure": "a calculated one from the Materials Project"}, "values": {"mean_charges_e": {"B": 2.52, "N": 1.43, "F": -0.49}, "charges_of_unlike_sites_e": {"F1": -0.84, "F2": -0.86, "F3": -0.86, "F4": -0.13, "F5": -0.14}, "mean_basin_volumes_Å3": {"B": 1.0, "N": 3.3, "F": 13.9}}, "ground_state": {"method": "r²SCAN+rVV10", "program": "our DFT code", "energy_above_hull_meV_per_atom": 0, "magnetic_order": "none"}, "run_times": {"this_property": ["Our DFT code, r²SCAN+rVV10 single point with Bader charges (40 atoms, 90 k-points): 30 s on 16 vCPUs (Intel Xeon)."]}}